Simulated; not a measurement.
{"formula": "C8H4O4Zn", "space_group": "P2_1/c", "property": "band gap", "method": {"name": "HSE06, without phonons or spin–orbit coupling, but for the values that name the coupling", "program": "dft", "known_error": "In our tests on crystals other than halides to which it gave 4 to 6 eV, HSE06 missed 14 measured band gaps by 0.4 eV on average, nearly always too narrow, and 28 edges of absorption by as much, either way."}, "notes": ["Coordinates of k are in the reciprocal axes of the conventional cell."], "structure": {"cell": {"a": 10.424, "b": 5.226, "c": 13.72, "beta": 109.76}, "sites": [["Zn", "4e", 0.0561, 0.0395, 0.3767], ["H", "4e", 0.307, 0.5536, 0.4637], ["H", "4e", 0.3636, -0.0206, 0.7622], ["H", "4e", 0.4868, 0.217, 0.508], ["H", "4e", 0.5151, 0.5667, 0.1585], ["C", "4e", 0.1346, 0.6684, 0.5605], ["C", "4e", 0.1694, 0.1781, 0.2425], ["C", "4e", 0.2375, 0.0408, 0.0887], ["C", "4e", 0.2527, 0.203, 0.1732], ["C", "4e", 0.3218, 0.0728, 0.0293], ["C", "4e", 0.3522, 0.1065, 0.6972], ["C", "4e", 0.4213, 0.2393, 0.5541], ["C", "4e", 0.4367, 0.0793, 0.6383], ["O", "4e", 0.045, 0.6661, 0.6041], ["O", "4e", 0.066, 0.1821, 0.7291], ["O", "4e", 0.1456, 0.6659, 0.9978], ["O", "4e", 0.2098, 0.4695, 0.8196]], "relaxed_in": "r²SCAN+rVV10", "starting_structure": "a measured one from the Crystallography Open Database"}, "values": {"band_gap_eV": 4.76, "gap_type": "direct", "valence_top_at": "zone-boundary point k = (0.5, 0, 0)", "conduction_bottom_at": "zone-boundary point k = (0.5, 0, 0)", "least_direct_gap_eV": 4.76, "band_gap_with_spin_orbit_eV": 4.76}, "ground_state": {"method": "r²SCAN+rVV10", "program": "dft", "energy_above_hull_meV_per_atom": 192, "band_gap_eV": 3.83, "magnetic_order": "none"}, "notes_on_the_results": {"notes": ["Spin–orbit coupling doesn't change the gap in r²SCAN on this structure, and so is taken not to change HSE06's."]}, "run_times": {"this_property": ["HSE06 single point with band energies (68 atoms, 12 k-points, bands at 7 k-points): 36 s on 32 vCPUs (AMD EPYC).", "r²SCAN single point, 2 runs (68 atoms): 10 s (18 k-points) and 20 s (60 k-points) on 16 vCPUs (AMD EPYC).", "r²SCAN single point with band energies, 3 runs (68 atoms, 18 k-points): from 11 s (bands at 10 k-points) to 31 s (bands at 63 k-points) on 16 vCPUs (AMD EPYC), summing to 59 s.", "r²SCAN+SOC single point with band energies (68 atoms, 18 k-points, with a search for the band edges over many further k-points): 51 s on 16 vCPUs (AMD EPYC).", "Together these used 57 vCPU-minutes.", "Of these, the runs added for a study of the band edges with spin–orbit coupling (methods run: r²SCAN, r²SCAN+SOC) used 37 vCPU-minutes.", "A calculation may also rest on runs that weren't added for it."]}}